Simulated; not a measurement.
{"formula": "ZrS3", "space_group": "P2_1/m", "property": "point defect", "of": {"defect": "F on S's site", "site": ["S", "2e", 0.7375, 0.25, 0.4456]}, "method": {"name": "HSE06 supercell at one k-point, with the atoms held where r²SCAN+rVV10 left them after a search in PBEsol, and corrected for its size", "program": "VASP 6.6.1, with our DFT code for the band gap and the permittivities, and pydefect 0.10.1 for the correction", "known_error": "Twenty donors' levels were 0.13 eV from measured ones on average, but the eight deeper than 0.1 eV were 0.3 off and the worst 1.2."}, "notes": ["A DX centre isn't ruled out, since the search has missed that deep state of charge −1 in other such donors. Only the nearest neighbours are listed, so longer bonds may be left out.", "A shallow level's depth isn't the hybrid's own, since the model takes its mass and permittivity from the study in r²SCAN.", "The remaining notes are on the crystal's structure and ground state.", "The gap in r²SCAN+rVV10 is typically 20 to 30% too narrow, by our tests."], "caution": "Some of these results are doubtful; see the notes after them.", "structure": {"cell": {"a": 5.147, "b": 3.637, "c": 9.014, "beta": 97.38}, "sites": [["Zr", "2e", 0.2153, 0.25, 0.3453], ["S", "2e", 0.0274, 0.25, 0.8285], ["S", "2e", 0.626, 0.25, 0.8317], ["S", "2e", 0.7375, 0.25, 0.4456]], "relaxed_in": "r²SCAN+rVV10", "starting_structure": "a calculated one from the Materials Project"}, "values": {"host_band_gap_eV": 1.98, "stable_charges": [1, 0], "transition_levels": [{"charges": "+1/0", "above_valence_band_eV": 1.86, "below_conduction_band_eV": 0.12, "kind": "shallow donor"}]}, "ground_state": {"method": "r²SCAN+rVV10", "program": "our DFT code", "energy_above_hull_meV_per_atom": 0, "magnetic_order": "none"}, "notes_on_the_results": {"notes": ["Charges from +1 to −1 were calculated, in a supercell of 48 atoms whose images lie 9.8 Å apart. There, at one mean-value k-point, away from Γ, VASP relaxed ten defect structures with PBEsol, and then, with r²SCAN+rVV10, the best at each charge that the defect held. A relaxation stops, often at its first step in the second functional, once it is predicted to gain under 4 meV more in the first or 8 meV in the second, and that gain is counted. One that runs out of steps may have up to 50 meV left. The size correction (after Kumagai and Oba) uses a static permittivity of 6.0 to 15.4 by axis. Of three sites it is on the one that is lowest at a charge of +1, by 0.76 and 0.78 eV in PBEsol. Its other charges were started only there, and on another site its levels may differ.", "VASP then ran HSE06 on two of the defect's structures and on the perfect cell, with the atoms held. Those are the states that were stable in r²SCAN or might become so, and the hybrid hasn't tested any other charge. The valence-band top is the perfect cell's highest level, moved by r²SCAN's step from its k-point to the true top, and the gap of 2.0 eV is HSE06's by our DFT code.", "As the Fermi level rises through the gap, the defect's charge goes from +1 to 0. (+1/0) is shallow: no deeper state of its electron was found, and a hydrogen-like model with a calculated band mass of 0.8 free-electron masses binds it by roughly 0.12 eV. No negative state was found to be stable in the gap.", "Counting from the valence-band top, the study from r²SCAN+rVV10's energies, in the same gap, has (+1/0) shallow, about 0.12 eV from the conduction-band bottom by a hydrogen-like model.", "At a charge of +1, it has 3 Zr at 2.27 to 2.89 Å, where S had 4 Zr at 2.61 to 2.73 Å, and lies 0.5 Å off the site.", "In HSE06 some of the charge is in a band at a charge of 0, so that state is left out.", "These further numbers aren't settled. A state at a charge of 0 isn't counted, since some of the charge is in a band. If it is counted, then by HSE06's own states, at +1 and 0, (+1/0) lies 0.07 eV inside the conduction band. The energy of so spread an electron depends on the cell. At its one k-point, the perfect crystal's lowest empty level lies 0.34 eV above the conduction-band bottom, and the electron gains up to 0.13 eV by exchange with itself."]}, "run_times": {"this_property": ["Our DFT code, r²SCAN single point, 2 runs (8 atoms): 8 s (60 k-points) and 21 s (210 k-points) on 4 vCPUs (Intel Xeon).", "Our DFT code, r²SCAN single point with band energies, 4 runs (8 atoms): from 9 s (60 k-points, bands at 125 k-points) to 20 s (120 k-points, bands at 4 k-points) on 4 vCPUs (Intel Xeon), summing to 58 s.", "Our DFT code, HSE06 single point with band energies (8 atoms, 96 k-points, bands at 3 k-points): 46 s on 16 vCPUs (AMD EPYC).", "Our DFT code, r²SCAN DFPT Γ-point phonons, permittivity and Born charges with their ground state (8 atoms, 96 k-points, 96-point k-mesh for the density and further k-points of its own for the field's response): 16 s on 16 vCPUs (AMD EPYC).", "pydefect, finite-size charge corrections, 10 runs: 2 s each on 4 vCPUs, summing to 20 s.", "Its runs, timed or not, include those on the perfect crystal, and the semilocal search for the defect's structures."]}}